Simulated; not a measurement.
{"formula": "U(HPO3)2", "space_group": "P-3m1", "property": "lattice thermal conductivity", "of": {"temperature_K": 600}, "method": {"name": "the phonons' Boltzmann equation by relaxation times, with three-phonon and isotope scattering but none by spins, and wave-like tunnelling between branches, on forces from r²SCAN+rVV10", "program": "The DFT code and phono3py 4.13, with our own scripts for the force constants", "known_error": "In our tests near 300 K, some in PBEsol, crystals that were too anharmonic for this method or had imaginary modes came out at 0.3 to 4 times the measured value."}, "notes": ["The crystal is taken as perfectly ordered, and any mixing of its elements on one kind of site, as in a solid solution, would usually lower the conductivity, and greatly if their masses differ widely.", "Hydrogen's zero-point motion is large, and its effect on the force constants is left out.", "The vibrations are calculated without spin–orbit coupling, which can shift them with such heavy atoms.", "The remaining notes are on the crystal's structure and ground state.", "A partly filled 5f shell has several states in r²SCAN, and a calculation can end in one that is up to 0.1 eV per atom above the lowest, with another gap and another ranking of the magnetic orders.", "The ground state's moments on uranium are the spins alone, without the orbital moments that spin–orbit coupling brings. The real moments on uranium, and their order, may be quite different, or they may vanish.", "r²SCAN puts the filled 5f levels of uranium too high and the empty ones too low, so the real gap may be much wider than r²SCAN's, as it was by 1.5 to 2 eV in our tests of three dioxides.", "With spin–orbit coupling a gap in r²SCAN+rVV10 is usually too narrow, so it needn't be nearer the real one than the gap without.", "r²SCAN+rVV10 can choose the wrong magnetic order, or give one to a crystal that really has none."], "caution": "Some of these results are doubtful; see the notes after them.", "structure": {"cell": {"a": 5.768, "c": 5.17}, "sites": [["U", "1a", 0, 0, 0], ["H", "2d", "1/3", "2/3", 0.4046], ["P", "2d", "1/3", "2/3", 0.675], ["O", "6i", 0.1873, 0.8127, 0.7615]], "relaxed_in": "r²SCAN+rVV10", "starting_structure": "a calculated one from the Open Quantum Materials Database"}, "values": {"conductivity_W_per_m_K": null}, "ground_state": {"method": "r²SCAN+rVV10", "program": "dft", "energy_above_hull_meV_per_atom": 6, "magnetic_order": "antiferromagnetic"}, "notes_on_the_results": {"notes": ["The conductivity isn't settled, since the fitted force constants give imaginary phonons, among them one of 41i cm⁻¹ at Γ, moving the atoms mostly perpendicular to c, with 100% of its kinetic energy on O, so the crystal is probably unstable at 0 K in this method.", "With the imaginary modes simply left out, phono3py gives 1.1 W/(m K) at 600 K, as a mean over directions, with principal values from 1.0 to 1.1. That is by relaxation times and tunnelling, and without four-phonon scattering. It may be far off, and counts as no value. In our test in DFT, five real crystals with modes of up to 110i cm⁻¹ came out at 0.3 to 1.9 times their measured conductivities.", "The forces are those of the antiferromagnetic state that was calculated, at 0 K. Its spins then have less symmetry than the crystal, so the fit averages the force constants over their domains, and misses the harmonic forces by 0.6%. Heat that the spins carry is left out, and so is their scattering of phonons. That scattering would lower the lattice's part, above all where the spins are disordered. In our test at 300 K, MnF₂, MnO and MnTe, and NiO and Fe₂O₃ with a U, came out at 0.7 to 1.4 times their measured conductivities, but Cr₂O₃ at 3.4 times.", "Its harmonic spectrum, by frozen waves, isn't settled, since shifts of the atoms by about 0.003 Å changed the energy or the moments by more than harmonic forces allow. So its stability isn't known, and the same may have spoilt the numbers here.", "The remaining notes are on the crystal's structure and ground state.", "In its magnetic order, a distortion strains the crystal by up to 1.3% and shifts atoms by up to 0.04 Å, which is averaged out in the structure that is given."]}, "run_times": {"this_property": ["Drawing of randomly displaced supercells: 2 s on 4 vCPUs (AMD EPYC).", "r²SCAN+rVV10 single point, 52 runs (spin-polarised): from 40 s (66 atoms, 12 k-points) to 3.2 min (110 atoms, 8 k-points) on 16 vCPUs (AMD EPYC), summing to 73 min.", "PBEsol+U single point, 4 runs (22 atoms, spin-polarised): from 8 s (18 k-points, light settings) to 47 s (36 k-points) on 4 vCPUs (AMD EPYC), summing to 87 s.", "PBEsol+U search for the lowest filling of the orbitals, 2 runs (22 atoms, 8 k-points, spin-polarised, light settings): 7 to 35 s each on 4 vCPUs (AMD EPYC).", "PBEsol+U relaxation, 3 runs (22 atoms, spin-polarised): from 33 s (36 k-points, 2 steps) to 3.1 min (36 k-points, 20 steps) on 16 vCPUs (AMD EPYC), summing to 4.8 min.", "PBEsol+U single point with band energies, 2 runs (22 atoms, 120 k-points, spin-polarised): 26 s (bands at 45 k-points) and 30 s (bands at 85 k-points) on 16 vCPUs (AMD EPYC).", "PBEsol+U DFPT permittivity and Born charges with their ground state (22 atoms, 36 k-points, spin-polarised): 2.3 min on 16 vCPUs (AMD EPYC).", "phono3py, harmonic phonons, after a fit of force constants to given forces (11 atoms, 891 q-points): 35 s on 16 vCPUs (Intel Xeon).", "phono3py, phonon Boltzmann transport by relaxation times with three-phonon scattering, after a fit of force constants to given forces (11 atoms, 891 q-points): 2.9 min on 16 vCPUs (Intel Xeon).", "Together these used 23 vCPU-hours."]}}